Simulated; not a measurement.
{"formula": "Na3I2Br", "space_group": "I4/mmm", "property": "refractive index and optical absorption", "method": {"name": "r²SCAN+rVV10 by independent particles, moved to HSE06's gap, without excitons, local fields, phonons or spin–orbit coupling", "program": "dft", "known_error": "In our tests on 54 crystals with direct gaps over 1.2 eV, it missed the refractive index measured below the gap by 3% on average, while Abbe numbers were about a quarter too high, and absorption near the edge was often only half the measured."}, "notes": ["If p, d or f levels of I form a band edge, spin–orbit coupling mixes them, which can shrink the spread between polarisations.", "The onsets rest on HSE06's gap, which is too narrow in such halides, and leave out excitons, which lower a real edge and so take back part of that error. In our tests on five, that gap lay from 1.5 eV under the measured edge of absorption to 0.3 above it.", "The remaining notes are on the crystal's structure and ground state.", "The gap of a halide in r²SCAN+rVV10 is typically 25 to 35% too narrow, by our tests.", "With spin–orbit coupling a gap in r²SCAN+rVV10 is usually too narrow, so it needn't be nearer the real one than the gap without."], "caution": "Some of these results are doubtful; see the notes after them.", "values": {"refractive_index_at_long_wavelengths": 1.8, "electronic_permittivity": 3.24, "refractive_index_at_589_nm": 1.84, "birefringence_at_long_wavelengths": 0.002, "birefringence_at_589_nm": 0.002, "abbe_number": 28, "onset_of_direct_absorption_at_1_per_μm_eV": 4.86, "onset_above_band_gap_eV": 0.04, "onset_of_direct_absorption_at_10_per_μm_eV": 5.88, "direct_absorption_at_589_nm_per_μm": 0, "efficiency_of_an_ideal_solar_cell_0.5_μm_thick_by_direct_absorption_percent": 0.0}, "structure": {"cell": {"a": 4.428, "c": 18.684}, "sites": [["Na", "2a", 0, 0, 0], ["Na", "4e", 0, 0, 0.3415], ["I", "4e", 0, 0, 0.1664], ["Br", "2b", 0, 0, 0.5]], "relaxed_in": "r²SCAN+rVV10", "starting_structure": "a calculated one from the Alexandria database"}, "ground_state": {"method": "r²SCAN+rVV10", "program": "dft", "energy_above_hull_meV_per_atom": 15, "magnetic_order": "none"}, "notes_on_the_results": {"notes": ["Every transition is moved up by 0.37 eV, which makes the least direct gap 4.82 eV, as in HSE06. That is also its band gap.", "The transition across r²SCAN+rVV10's least direct gap, at Γ, is allowed: its Kane energy 2|p|²/m is 6.11 eV, as a mean over polarisations (9.2 across c and 0.00 along c). That is summed over the 2 transitions within about 0.03 eV of the lowest. Another strong transition lies only 0.11 eV higher, and isn't counted.", "Some polarisation reaches 1 per μm at 4.84 eV, and at 4.94 eV all of them do, a spread of 0.10 eV. By axis, it is first reached at 4.84 eV across c and 4.94 eV along c.", "Up to 12 eV, the mean ε₂, smoothed by 0.1 eV, has peaks of 7.6 at 7.3 eV and 5.5 at 8.9 eV.", "Spin–orbit coupling, which is left out, narrows the least direct gap by 0.35 eV, and may move the onsets by as much."]}, "run_times": {"this_property": ["HSE06 single point with band energies (6 atoms, 25 k-points, bands at 2 k-points): 5 s on 16 vCPUs (AMD EPYC).", "r²SCAN+rVV10 single point with independent-particle optics (6 atoms, 100 k-points, 50-point k-mesh for the optics, 67 bands, k·p interpolation between the k-points): 27 s on 4 vCPUs (AMD EPYC).", "r²SCAN+rVV10 single point with independent-particle optics (6 atoms, 100 k-points, 1 k-point for the optics, 16 empty bands): 10 s on 4 vCPUs (AMD EPYC).", "Together these used 3.8 vCPU-minutes."]}}